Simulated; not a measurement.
{"material": "amorphous La₀.₉B₀.₁O₁.₅ on 4H-SiC", "family": "amorphous insulators on GaN and silicon carbide", "design": {"channel": "4H-SiC", "host": "La", "guest": "B", "share": 0.1, "nitrogen": 0}, "what": "one periodic stack of amorphous La₀.₉B₀.₁O₁.₅ and 4H-SiC(0001), with two interfaces", "formula": "La31B3C120H24O63Si120", "method": "Quenched from the melt with the learned potential PET-MAD, and partly relaxed in r²SCAN with the channel's inner planes held. The barriers use this stack's line-up, HSE06 edges for the channel, and dielectric-dependent PBE0 edges for the vibrating glass. The channel is two mirrored halves, whose backs are capped with hydrogen and face each other across a gap.", "check_against_measurements": {"summary": "Barriers for holes were compared with 18 photoemission values from three groups, mostly of simple oxides on GaN. A change of insulator within one group's values was 0.63 eV off, against 1.03 eV for predicting no change, but among the metal oxides alone it was hardly better than predicting no change. Barriers for electrons failed the same check (1.6 eV off, no better than no change), and oxynitrides, the interface's own dipole and the other properties are unchecked.", "properties": {"barrier for holes": {"bar": "missed, with an error in a change of 0.63 eV, where 0.5 was allowed and predicting no change gives 1.03", "least_change_taken_as_resolved": "0.65 eV"}}, "failed": {"barrier for electrons": "an error in a change of 1.63 eV, against a bar of 0.50 and 1.60 for predicting no change"}}, "known_limit": "Against 12 measured cases on GaN and SiC, ten of this method's conduction edges were within about 0.8 eV, as often high as low. MgO's was about 3 eV too low, and that of an oxide of Al and Ti 1.5 eV too high. So a change in the barrier for electrons between insulators was no better than predicting none.", "caveats": ["By our own rule, a cell is partly crystallised if its cations' strongest Bragg peak is over half a perfect crystal's. Glassy ones have 0.15 to 0.4 of it, and some lie between.", "The hybrid's gaps of these glasses can miss those of real films by about 2 eV either way. Silica's is 9.9 eV against a measured 8.9 (Afanas'ev and Stesmans, 2000), and MgO's barriers on GaN are 2.3 eV for holes and 0.1 for electrons, against a measured 1.2 and 2.8 (Supardan and colleagues, 2019)."], "quench_ps": 13.8, "partly_crystallised": false, "strongest_bragg_peak_of_the_cations": 0.408, "barriers_ev": {"electrons": -0.173, "holes": 2.176}, "r2scan_gap_at_one_k_point_ev": 1.841, "largest_force_left_ev_angstrom": 0.36, "structure_from_learned_potential": {"lattice_angstrom": [[9.228, 5.328, 0.0], [-9.228, 5.328, 0.0], [0.0, 0.0, 45.549]], "sites_fractional": [["Si", 0.0012, 0.5003, 0.6027], ["Si", 0.1652, 0.8351, 0.6029], ["Si", 0.9967, 0.9996, 0.6025], ["Si", 0.1687, 0.3376, 0.6018], ["Si", 0.3375, 0.6678, 0.6015], ["Si", 0.3258, 0.1673, 0.6013], ["Si", 0.498, 0.4986, 0.5964], ["Si", 0.6658, 0.8312, 0.6034], ["Si", 0.4963, 0.0007, 0.6018], ["Si", 0.6572, 0.3292, 0.6011], ["Si", 0.8303, 0.6609, 0.6023], ["Si", 0.8307, 0.1679, 0.6037], ["C", 0.1681, 0.668, 0.5887], ["C", 0.3303, 0.0012, 0.5879], ["C", 0.1612, 0.167, 0.5875], ["C", 0.3325, 0.5014, 0.5863], ["C", 0.5017, 0.8351, 0.5882], ["C", 0.4943, 0.3305, 0.5862], ["C", 0.6674, 0.6674, 0.5876], ["C", 0.8299, 0.9996, 0.589], ["C", 0.6643, 0.166, 0.588], ["C", 0.8308, 0.4958, 0.5883], ["C", 0.9967, 0.8314, 0.5886], ["C", 0.9991, 0.3333, 0.5887], ["Si", 0.1669, 0.6671, 0.547], ["Si", 0.3326, 1.0, 0.5466], ["Si", 0.1652, 0.1664, 0.5465], ["Si", 0.333, 0.5001, 0.5455], ["Si", 0.5007, 0.834, 0.5467], ["Si", 0.499, 0.3326, 0.5455], ["Si", 0.6671, 0.6673, 0.5461], ["Si", 0.8325, 0.0, 0.5472], ["Si", 0.6666, 0.1665, 0.5467], ["Si", 0.8333, 0.4992, 0.5468], ["Si", 0.9995, 0.833, 0.547], ["Si", 0.9994, 0.333, 0.547], ["C", 0.1667, 0.5, 0.5327], ["C", 0.3333, 0.8333, 0.5327], ["C", 0.1667, 1.0, 0.5327], ["C", 0.3333, 0.3333, 0.5327], ["C", 0.5, 0.6667, 0.5327], ["C", 0.5, 0.1667, 0.5327], ["C", 0.6667, 0.5, 0.5327], ["C", 0.8333, 0.8333, 0.5327], ["C", 0.6667, 1.0, 0.5327], ["C", 0.8333, 0.3333, 0.5327], ["C", 0.0, 0.6667, 0.5327], ["C", 0.0, 0.1667, 0.5327], ["Si", 0.1667, 0.5, 0.4911], ["Si", 0.3333, 0.8333, 0.4911], ["Si", 0.1667, 1.0, 0.4911], ["Si", 0.3333, 0.3333, 0.4911], ["Si", 0.5, 0.6667, 0.4911], ["Si", 0.5, 0.1667, 0.4911], ["Si", 0.6667, 0.5, 0.4911], ["Si", 0.8333, 0.8333, 0.4911], ["Si", 0.6667, 1.0, 0.4911], ["Si", 0.8333, 0.3333, 0.4911], ["Si", 0.0, 0.6667, 0.4911], ["Si", 0.0, 0.1667, 0.4911], ["C", 0.1667, 0.6667, 0.4772], ["C", 0.3333, 0.0, 0.4772], ["C", 0.1667, 0.1667, 0.4772], ["C", 0.3333, 0.5, 0.4772], ["C", 0.5, 0.8333, 0.4772], ["C", 0.5, 0.3333, 0.4772], ["C", 0.6667, 0.6667, 0.4772], ["C", 0.8333, 0.0, 0.4772], ["C", 0.6667, 0.1667, 0.4772], ["C", 0.8333, 0.5, 0.4772], ["C", 0.0, 0.8333, 0.4772], ["C", 0.0, 0.3333, 0.4772], ["Si", 0.1667, 0.6667, 0.4358], ["Si", 0.3333, 0.0, 0.4358], ["Si", 0.1667, 0.1667, 0.4358], ["Si", 0.3333, 0.5, 0.4358], ["Si", 0.5, 0.8333, 0.4358], ["Si", 0.5, 0.3333, 0.4358], ["Si", 0.6667, 0.6667, 0.4358], ["Si", 0.8333, 0.0, 0.4358], ["Si", 0.6667, 0.1667, 0.4358], ["Si", 0.8333, 0.5, 0.4358], ["Si", 0.0, 0.8333, 0.4358], ["Si", 0.0, 0.3333, 0.4358], ["C", 1.0, 0.5, 0.4221], ["C", 0.1667, 0.8333, 0.4221], ["C", 0.0, 0.0, 0.4221], ["C", 0.1667, 0.3333, 0.4221], ["C", 0.3333, 0.6667, 0.4221], ["C", 0.3333, 0.1667, 0.4221], ["C", 0.5, 0.5, 0.4221], ["C", 0.6667, 0.8333, 0.4221], ["C", 0.5, 1.0, 0.4221], ["C", 0.6667, 0.3333, 0.4221], ["C", 0.8333, 0.6667, 0.4221], ["C", 0.8333, 0.1667, 0.4221], ["Si", 1.0, 0.5, 0.3805], ["Si", 0.1667, 0.8333, 0.3805], ["Si", 0.0, 0.0, 0.3805], ["Si", 0.1667, 0.3333, 0.3805], ["Si", 0.3333, 0.6667, 0.3805], ["Si", 0.3333, 0.1667, 0.3805], ["Si", 0.5, 0.5, 0.3805], ["Si", 0.6667, 0.8333, 0.3805], ["Si", 0.5, 1.0, 0.3805], ["Si", 0.6667, 0.3333, 0.3805], ["Si", 0.8333, 0.6667, 0.3805], ["Si", 0.8333, 0.1667, 0.3805], ["C", 0.1667, 0.6667, 0.3667], ["C", 0.3333, 0.0, 0.3667], ["C", 0.1667, 0.1667, 0.3667], ["C", 0.3333, 0.5, 0.3667], ["C", 0.5, 0.8333, 0.3667], ["C", 0.5, 0.3333, 0.3667], ["C", 0.6667, 0.6667, 0.3667], ["C", 0.8333, 0.0, 0.3667], ["C", 0.6667, 0.1667, 0.3667], ["C", 0.8333, 0.5, 0.3667], ["C", 0.0, 0.8333, 0.3667], ["C", 0.0, 0.3333, 0.3667], ["H", 0.1667, 0.6667, 0.3432], ["H", 0.3333, 0.0, 0.3432], ["H", 0.1667, 0.1667, 0.3432], ["H", 0.3333, 0.5, 0.3432], ["H", 0.5, 0.8333, 0.3432], ["H", 0.5, 0.3333, 0.3432], ["H", 0.6667, 0.6667, 0.3432], ["H", 0.8333, 0.0, 0.3432], ["H", 0.6667, 0.1667, 0.3432], ["H", 0.8333, 0.5, 0.3432], ["H", 0.0, 0.8333, 0.3432], ["H", 0.0, 0.3333, 0.3432], ["Si", 0.9969, 0.4983, 0.0001], ["Si", 0.1666, 0.8359, 0.9992], ["Si", 0.0012, 0.0054, 0.9986], ["Si", 0.1722, 0.3395, 0.9993], ["Si", 0.3374, 0.6665, 0.9991], ["Si", 0.3328, 0.1711, 0.0008], ["Si", 0.5044, 0.4987, 0.0014], ["Si", 0.6684, 0.8323, 0.9995], ["Si", 0.4964, 0.9994, 0.0006], ["Si", 0.6616, 0.3284, 0.0018], ["Si", 0.8323, 0.6604, 1.0], ["Si", 0.8325, 0.1673, 0.9979], ["C", 0.1678, 0.6674, 0.0124], ["C", 0.3311, 0.0012, 0.0139], ["C", 0.1654, 0.1694, 0.0135], ["C", 0.3371, 0.5021, 0.0139], ["C", 0.5013, 0.8334, 0.0132], ["C", 0.4989, 0.3321, 0.0155], ["C", 0.6698, 0.6677, 0.0139], ["C", 0.8335, 0.0016, 0.0126], ["C", 0.6665, 0.1635, 0.0138], ["C", 0.8314, 0.4967, 0.0146], ["C", 0.9987, 0.8342, 0.0123], ["C", 0.0003, 0.3328, 0.0126], ["Si", 0.1671, 0.6669, 0.0547], ["Si", 0.3327, 0.0001, 0.0553], ["Si", 0.166, 0.1671, 0.0551], ["Si", 0.3337, 0.5004, 0.0553], ["Si", 0.5002, 0.8331, 0.055], ["Si", 0.4996, 0.333, 0.0561], ["Si", 0.6675, 0.6672, 0.0553], ["Si", 0.8335, 0.0006, 0.0547], ["Si", 0.6671, 0.1658, 0.0553], ["Si", 0.8331, 0.4996, 0.0556], ["Si", 0.9997, 0.8338, 0.0547], ["Si", 0.9998, 0.3328, 0.0547], ["C", 0.1667, 0.5, 0.069], ["C", 0.3333, 0.8333, 0.069], ["C", 0.1667, 1.0, 0.069], ["C", 0.3333, 0.3333, 0.069], ["C", 0.5, 0.6667, 0.069], ["C", 0.5, 0.1667, 0.069], ["C", 0.6667, 0.5, 0.069], ["C", 0.8333, 0.8333, 0.069], ["C", 0.6667, 1.0, 0.069], ["C", 0.8333, 0.3333, 0.069], ["C", 0.0, 0.6667, 0.069], ["C", 0.0, 0.1667, 0.069], ["Si", 0.1667, 0.5, 0.1106], ["Si", 0.3333, 0.8333, 0.1106], ["Si", 0.1667, 1.0, 0.1106], ["Si", 0.3333, 0.3333, 0.1106], ["Si", 0.5, 0.6667, 0.1106], ["Si", 0.5, 0.1667, 0.1106], ["Si", 0.6667, 0.5, 0.1106], ["Si", 0.8333, 0.8333, 0.1106], ["Si", 0.6667, 1.0, 0.1106], ["Si", 0.8333, 0.3333, 0.1106], ["Si", 0.0, 0.6667, 0.1106], ["Si", 0.0, 0.1667, 0.1106], ["C", 0.1667, 0.6667, 0.1244], ["C", 0.3333, 0.0, 0.1244], ["C", 0.1667, 0.1667, 0.1244], ["C", 0.3333, 0.5, 0.1244], ["C", 0.5, 0.8333, 0.1244], ["C", 0.5, 0.3333, 0.1244], ["C", 0.6667, 0.6667, 0.1244], ["C", 0.8333, 0.0, 0.1244], ["C", 0.6667, 0.1667, 0.1244], ["C", 0.8333, 0.5, 0.1244], ["C", 0.0, 0.8333, 0.1244], ["C", 0.0, 0.3333, 0.1244], ["Si", 0.1667, 0.6667, 0.1658], ["Si", 0.3333, 0.0, 0.1658], ["Si", 0.1667, 0.1667, 0.1658], ["Si", 0.3333, 0.5, 0.1658], ["Si", 0.5, 0.8333, 0.1658], ["Si", 0.5, 0.3333, 0.1658], ["Si", 0.6667, 0.6667, 0.1658], ["Si", 0.8333, 0.0, 0.1658], ["Si", 0.6667, 0.1667, 0.1658], ["Si", 0.8333, 0.5, 0.1658], ["Si", 0.0, 0.8333, 0.1658], ["Si", 0.0, 0.3333, 0.1658], ["C", 1.0, 0.5, 0.1795], ["C", 0.1667, 0.8333, 0.1795], ["C", 0.0, 0.0, 0.1795], ["C", 0.1667, 0.3333, 0.1795], ["C", 0.3333, 0.6667, 0.1795], ["C", 0.3333, 0.1667, 0.1795], ["C", 0.5, 0.5, 0.1795], ["C", 0.6667, 0.8333, 0.1795], ["C", 0.5, 1.0, 0.1795], ["C", 0.6667, 0.3333, 0.1795], ["C", 0.8333, 0.6667, 0.1795], ["C", 0.8333, 0.1667, 0.1795], ["Si", 1.0, 0.5, 0.2211], ["Si", 0.1667, 0.8333, 0.2211], ["Si", 0.0, 0.0, 0.2211], ["Si", 0.1667, 0.3333, 0.2211], ["Si", 0.3333, 0.6667, 0.2211], ["Si", 0.3333, 0.1667, 0.2211], ["Si", 0.5, 0.5, 0.2211], ["Si", 0.6667, 0.8333, 0.2211], ["Si", 0.5, 1.0, 0.2211], ["Si", 0.6667, 0.3333, 0.2211], ["Si", 0.8333, 0.6667, 0.2211], ["Si", 0.8333, 0.1667, 0.2211], ["C", 0.1667, 0.6667, 0.235], ["C", 0.3333, 0.0, 0.235], ["C", 0.1667, 0.1667, 0.235], ["C", 0.3333, 0.5, 0.235], ["C", 0.5, 0.8333, 0.235], ["C", 0.5, 0.3333, 0.235], ["C", 0.6667, 0.6667, 0.235], ["C", 0.8333, 0.0, 0.235], ["C", 0.6667, 0.1667, 0.235], ["C", 0.8333, 0.5, 0.235], ["C", 0.0, 0.8333, 0.235], ["C", 0.0, 0.3333, 0.235], ["H", 0.1667, 0.6667, 0.2585], ["H", 0.3333, 0.0, 0.2585], ["H", 0.1667, 0.1667, 0.2585], ["H", 0.3333, 0.5, 0.2585], ["H", 0.5, 0.8333, 0.2585], ["H", 0.5, 0.3333, 0.2585], ["H", 0.6667, 0.6667, 0.2585], ["H", 0.8333, 0.0, 0.2585], ["H", 0.6667, 0.1667, 0.2585], ["H", 0.8333, 0.5, 0.2585], ["H", 0.0, 0.8333, 0.2585], ["H", 0.0, 0.3333, 0.2585], ["La", 0.7604, 0.4374, 0.8061], ["O", 0.09, 0.7146, 0.8742], ["O", 0.3818, 0.846, 0.9093], ["La", 0.5354, 0.2937, 0.8723], ["O", 0.8812, 0.3856, 0.7522], ["O", 0.2112, 0.3596, 0.8449], ["La", 0.4001, 0.1117, 0.675], ["O", 0.6764, 0.5693, 0.6966], ["La", 0.1139, 0.1933, 0.6728], ["La", 0.457, 0.5603, 0.9279], ["O", 0.9948, 0.0001, 0.6381], ["O", 0.1669, 0.8405, 0.9628], ["O", 0.8977, 0.835, 0.7379], ["O", 0.9004, 0.0635, 0.8092], ["La", 0.7758, 0.8511, 0.7772], ["O", 0.8307, 0.6431, 0.9637], ["La", 0.8889, 0.6095, 0.7402], ["O", 0.1512, 0.0171, 0.8004], ["La", 0.6451, 0.1909, 0.7451], ["La", 0.3976, 0.2002, 0.799], ["La", 0.8583, 0.8155, 0.9335], ["O", 0.2882, 0.3227, 0.8925], ["O", 0.9219, 0.1513, 0.8724], ["O", 0.5882, 0.835, 0.8352], ["La", 0.9085, 0.8127, 0.6756], ["O", 0.7669, 0.3571, 0.8572], ["O", 0.6491, 0.5207, 0.9006], ["O", 0.2211, 0.5458, 0.7696], ["La", 0.6679, 0.6881, 0.8606], ["B", 0.0434, 0.813, 0.8781], ["O", 0.4903, 0.0002, 0.6375], ["O", 0.6632, 0.8153, 0.6395], ["O", 0.8619, 0.0137, 0.6946], ["La", 0.4822, 0.5414, 0.6639], ["O", 0.3128, 0.3464, 0.779], ["O", 0.6423, 0.4208, 0.76], ["O", 0.6515, 0.2042, 0.6941], ["O", 0.0297, 0.4298, 0.9089], ["La", 0.0326, 0.4559, 0.8585], ["O", 0.8237, 0.1698, 0.6394], ["O", 0.8158, 0.6434, 0.6377], ["O", 0.6473, 0.3139, 0.9666], ["O", 0.4008, 0.8953, 0.6989], ["La", 0.3752, 0.5594, 0.8075], ["O", 0.3647, 0.3207, 0.6922], ["La", 0.1066, 0.7879, 0.8083], ["La", 0.0365, 0.2319, 0.9282], ["O", 0.3936, 0.5617, 0.871], ["O", 0.8683, 0.6868, 0.7943], ["B", 0.8888, 0.066, 0.723], ["O", 0.5188, 0.4968, 0.9661], ["O", 0.1666, 0.8387, 0.6386], ["La", 0.3584, 0.7417, 0.741], ["O", 0.9991, 0.0156, 0.962], ["La", 0.036, 0.3134, 0.7717], ["La", 0.6234, 0.9803, 0.9297], ["La", 0.7806, 0.414, 0.9306], ["O", 0.1927, 0.3603, 0.6369], ["O", 0.3776, 0.0557, 0.8479], ["O", 0.6267, 0.3212, 0.6362], ["O", 0.6728, 0.8294, 0.9631], ["O", 0.3452, 0.6634, 0.9627], ["O", 0.5322, 0.6911, 0.7667], ["O", 0.0328, 0.1592, 0.7306], ["O", 0.9867, 0.4965, 0.9642], ["O", 0.2313, 0.6627, 0.8286], ["La", 0.211, 0.6972, 0.6697], ["O", 0.9344, 0.3503, 0.8142], ["O", 0.1863, 0.3567, 0.9631], ["O", 0.1455, 0.7845, 0.7587], ["O", 0.7783, 0.0406, 0.7425], ["O", 0.3164, 0.1784, 0.6363], ["O", 0.6192, 0.1802, 0.7988], ["La", 0.3853, 0.8419, 0.8595], ["O", 0.9903, 0.6443, 0.6941], ["O", 0.1491, 0.0015, 0.6919], ["O", 0.5572, 0.4501, 0.8308], ["La", 0.1534, 0.0056, 0.7419], ["O", 0.3287, 0.1792, 0.9653], ["La", 0.3309, 0.043, 0.9314], ["La", 0.647, 0.9896, 0.6716], ["La", 0.802, 0.4286, 0.6693], ["O", 0.66, 0.7946, 0.9037], ["O", 0.402, 0.1372, 0.7501], ["La", 0.1682, 0.6611, 0.933], ["O", 0.3739, 0.6042, 0.7034], ["O", 0.4826, 0.9953, 0.9647], ["O", 0.3549, 0.6617, 0.637], ["O", 0.0065, 0.506, 0.6385], ["O", 0.9508, 0.822, 0.8573], ["O", 0.0864, 0.9068, 0.9017], ["B", 0.2993, 0.4136, 0.8697], ["La", 0.4686, 0.453, 0.7357], ["O", 0.8311, 0.1673, 0.9608], ["La", 0.7445, 0.1171, 0.8343], ["La", 0.064, 0.0903, 0.8458], ["O", 0.5833, 0.1735, 0.9095]]}, "structure_after_r2scan": {"lattice_angstrom": [[9.228, 5.328, 0.0], [-9.228, 5.328, 0.0], [0.0, 0.0, 45.549]], "sites_fractional": [["Si", 0.0064, 0.5031, 0.6026], ["Si", 0.1645, 0.8353, 0.6022], ["Si", 0.9986, 0.0008, 0.603], ["Si", 0.1684, 0.3355, 0.6016], ["Si", 0.3389, 0.6684, 0.6015], ["Si", 0.3272, 0.1664, 0.6017], ["Si", 0.4991, 0.4988, 0.5915], ["Si", 0.6668, 0.835, 0.6033], ["Si", 0.4977, 0.0, 0.6026], ["Si", 0.6622, 0.3316, 0.6019], ["Si", 0.8338, 0.6635, 0.6027], ["Si", 0.8338, 0.1708, 0.6031], ["C", 0.1707, 0.6699, 0.5883], ["C", 0.3322, 0.0016, 0.5883], ["C", 0.1635, 0.1667, 0.5877], ["C", 0.3333, 0.501, 0.5864], ["C", 0.5024, 0.8356, 0.5882], ["C", 0.4972, 0.331, 0.5868], ["C", 0.6677, 0.6677, 0.5884], ["C", 0.8323, 0.0011, 0.5891], ["C", 0.6649, 0.1668, 0.5885], ["C", 0.8336, 0.498, 0.5887], ["C", 0.997, 0.8327, 0.5884], ["C", 0.0014, 0.3349, 0.5883], ["Si", 0.1676, 0.6677, 0.5469], ["Si", 0.3327, 0.9999, 0.5469], ["Si", 0.165, 0.1656, 0.5466], ["Si", 0.3323, 0.5, 0.5449], ["Si", 0.5007, 0.8347, 0.5468], ["Si", 0.4993, 0.3317, 0.5451], ["Si", 0.6678, 0.668, 0.5456], ["Si", 0.8329, 0.0006, 0.5473], ["Si", 0.6667, 0.1666, 0.547], ["Si", 0.8342, 0.4994, 0.547], ["Si", 0.9997, 0.8331, 0.547], ["Si", 0.9997, 0.3329, 0.5469], ["C", 0.1667, 0.5, 0.5327], ["C", 0.3333, 0.8333, 0.5327], ["C", 0.1667, 1.0, 0.5327], ["C", 0.3333, 0.3333, 0.5327], ["C", 0.5, 0.6667, 0.5327], ["C", 0.5, 0.1667, 0.5327], ["C", 0.6667, 0.5, 0.5327], ["C", 0.8333, 0.8333, 0.5327], ["C", 0.6667, 1.0, 0.5327], ["C", 0.8333, 0.3333, 0.5327], ["C", 0.0, 0.6667, 0.5327], ["C", 0.0, 0.1667, 0.5327], ["Si", 0.1667, 0.5, 0.4911], ["Si", 0.3333, 0.8333, 0.4911], ["Si", 0.1667, 1.0, 0.4911], ["Si", 0.3333, 0.3333, 0.4911], ["Si", 0.5, 0.6667, 0.4911], ["Si", 0.5, 0.1667, 0.4911], ["Si", 0.6667, 0.5, 0.4911], ["Si", 0.8333, 0.8333, 0.4911], ["Si", 0.6667, 1.0, 0.4911], ["Si", 0.8333, 0.3333, 0.4911], ["Si", 0.0, 0.6667, 0.4911], ["Si", 0.0, 0.1667, 0.4911], ["C", 0.1667, 0.6667, 0.4772], ["C", 0.3333, 0.0, 0.4772], ["C", 0.1667, 0.1667, 0.4772], ["C", 0.3333, 0.5, 0.4772], ["C", 0.5, 0.8333, 0.4772], ["C", 0.5, 0.3333, 0.4772], ["C", 0.6667, 0.6667, 0.4772], ["C", 0.8333, 0.0, 0.4772], ["C", 0.6667, 0.1667, 0.4772], ["C", 0.8333, 0.5, 0.4772], ["C", 0.0, 0.8333, 0.4772], ["C", 0.0, 0.3333, 0.4772], ["Si", 0.1667, 0.6667, 0.4358], ["Si", 0.3333, 0.0, 0.4358], ["Si", 0.1667, 0.1667, 0.4358], ["Si", 0.3333, 0.5, 0.4358], ["Si", 0.5, 0.8333, 0.4358], ["Si", 0.5, 0.3333, 0.4358], ["Si", 0.6667, 0.6667, 0.4358], ["Si", 0.8333, 0.0, 0.4358], ["Si", 0.6667, 0.1667, 0.4358], ["Si", 0.8333, 0.5, 0.4358], ["Si", 0.0, 0.8333, 0.4358], ["Si", 0.0, 0.3333, 0.4358], ["C", 1.0, 0.5, 0.4221], ["C", 0.1667, 0.8333, 0.4221], ["C", 0.0, 0.0, 0.4221], ["C", 0.1667, 0.3333, 0.4221], ["C", 0.3333, 0.6667, 0.4221], ["C", 0.3333, 0.1667, 0.4221], ["C", 0.5, 0.5, 0.4221], ["C", 0.6667, 0.8333, 0.4221], ["C", 0.5, 1.0, 0.4221], ["C", 0.6667, 0.3333, 0.4221], ["C", 0.8333, 0.6667, 0.4221], ["C", 0.8333, 0.1667, 0.4221], ["Si", 1.0, 0.5, 0.3805], ["Si", 0.1667, 0.8333, 0.3805], ["Si", 0.0, 0.0, 0.3805], ["Si", 0.1667, 0.3333, 0.3805], ["Si", 0.3333, 0.6667, 0.3805], ["Si", 0.3333, 0.1667, 0.3805], ["Si", 0.5, 0.5, 0.3805], ["Si", 0.6667, 0.8333, 0.3805], ["Si", 0.5, 1.0, 0.3805], ["Si", 0.6667, 0.3333, 0.3805], ["Si", 0.8333, 0.6667, 0.3805], ["Si", 0.8333, 0.1667, 0.3805], ["C", 0.1667, 0.6667, 0.3667], ["C", 0.3333, 0.0, 0.3667], ["C", 0.1667, 0.1667, 0.3667], ["C", 0.3333, 0.5, 0.3667], ["C", 0.5, 0.8333, 0.3667], ["C", 0.5, 0.3333, 0.3667], ["C", 0.6667, 0.6667, 0.3667], ["C", 0.8333, 0.0, 0.3667], ["C", 0.6667, 0.1667, 0.3667], ["C", 0.8333, 0.5, 0.3667], ["C", 0.0, 0.8333, 0.3667], ["C", 0.0, 0.3333, 0.3667], ["H", 0.1667, 0.6667, 0.3432], ["H", 0.3333, 0.0, 0.3432], ["H", 0.1667, 0.1667, 0.3432], ["H", 0.3333, 0.5, 0.3432], ["H", 0.5, 0.8333, 0.3432], ["H", 0.5, 0.3333, 0.3432], ["H", 0.6667, 0.6667, 0.3432], ["H", 0.8333, 0.0, 0.3432], ["H", 0.6667, 0.1667, 0.3432], ["H", 0.8333, 0.5, 0.3432], ["H", 0.0, 0.8333, 0.3432], ["H", 0.0, 0.3333, 0.3432], ["Si", 0.9994, 0.4993, 0.0003], ["Si", 0.1661, 0.835, 0.9984], ["Si", 0.0018, 0.0075, 0.9998], ["Si", 0.1699, 0.339, 0.0011], ["Si", 0.3427, 0.665, 0.0011], ["Si", 0.3305, 0.1707, 0.0001], ["Si", 0.4998, 0.4959, 0.0009], ["Si", 0.67, 0.8308, 0.9996], ["Si", 0.4998, 0.9968, 0.0], ["Si", 0.6593, 0.3255, 0.0005], ["Si", 0.8286, 0.6567, 0.0002], ["Si", 0.8351, 0.1694, 0.9984], ["C", 0.1702, 0.6684, 0.0122], ["C", 0.3325, 0.0009, 0.0126], ["C", 0.1661, 0.1693, 0.0144], ["C", 0.3363, 0.4993, 0.0154], ["C", 0.5045, 0.834, 0.014], ["C", 0.4982, 0.3306, 0.0147], ["C", 0.6672, 0.6645, 0.0139], ["C", 0.8336, 0.0015, 0.013], ["C", 0.6664, 0.1634, 0.0134], ["C", 0.8307, 0.4941, 0.0141], ["C", 0.9977, 0.8329, 0.0118], ["C", 0.9999, 0.3339, 0.0137], ["Si", 0.1676, 0.6672, 0.0546], ["Si", 0.3331, 0.0, 0.0547], ["Si", 0.1664, 0.1671, 0.0555], ["Si", 0.3339, 0.4997, 0.0559], ["Si", 0.5012, 0.8336, 0.0553], ["Si", 0.4996, 0.3326, 0.0556], ["Si", 0.6667, 0.6662, 0.0552], ["Si", 0.8332, 0.0006, 0.0548], ["Si", 0.6669, 0.1659, 0.055], ["Si", 0.8323, 0.4984, 0.0553], ["Si", 0.9995, 0.8333, 0.0545], ["Si", 0.9994, 0.3329, 0.0551], ["C", 0.1667, 0.5, 0.069], ["C", 0.3333, 0.8333, 0.069], ["C", 0.1667, 1.0, 0.069], ["C", 0.3333, 0.3333, 0.069], ["C", 0.5, 0.6667, 0.069], ["C", 0.5, 0.1667, 0.069], ["C", 0.6667, 0.5, 0.069], ["C", 0.8333, 0.8333, 0.069], ["C", 0.6667, 1.0, 0.069], ["C", 0.8333, 0.3333, 0.069], ["C", 0.0, 0.6667, 0.069], ["C", 0.0, 0.1667, 0.069], ["Si", 0.1667, 0.5, 0.1106], ["Si", 0.3333, 0.8333, 0.1106], ["Si", 0.1667, 1.0, 0.1106], ["Si", 0.3333, 0.3333, 0.1106], ["Si", 0.5, 0.6667, 0.1106], ["Si", 0.5, 0.1667, 0.1106], ["Si", 0.6667, 0.5, 0.1106], ["Si", 0.8333, 0.8333, 0.1106], ["Si", 0.6667, 1.0, 0.1106], ["Si", 0.8333, 0.3333, 0.1106], ["Si", 0.0, 0.6667, 0.1106], ["Si", 0.0, 0.1667, 0.1106], ["C", 0.1667, 0.6667, 0.1244], ["C", 0.3333, 0.0, 0.1244], ["C", 0.1667, 0.1667, 0.1244], ["C", 0.3333, 0.5, 0.1244], ["C", 0.5, 0.8333, 0.1244], ["C", 0.5, 0.3333, 0.1244], ["C", 0.6667, 0.6667, 0.1244], ["C", 0.8333, 0.0, 0.1244], ["C", 0.6667, 0.1667, 0.1244], ["C", 0.8333, 0.5, 0.1244], ["C", 0.0, 0.8333, 0.1244], ["C", 0.0, 0.3333, 0.1244], ["Si", 0.1667, 0.6667, 0.1658], ["Si", 0.3333, 0.0, 0.1658], ["Si", 0.1667, 0.1667, 0.1658], ["Si", 0.3333, 0.5, 0.1658], ["Si", 0.5, 0.8333, 0.1658], ["Si", 0.5, 0.3333, 0.1658], ["Si", 0.6667, 0.6667, 0.1658], ["Si", 0.8333, 0.0, 0.1658], ["Si", 0.6667, 0.1667, 0.1658], ["Si", 0.8333, 0.5, 0.1658], ["Si", 0.0, 0.8333, 0.1658], ["Si", 0.0, 0.3333, 0.1658], ["C", 1.0, 0.5, 0.1795], ["C", 0.1667, 0.8333, 0.1795], ["C", 0.0, 0.0, 0.1795], ["C", 0.1667, 0.3333, 0.1795], ["C", 0.3333, 0.6667, 0.1795], ["C", 0.3333, 0.1667, 0.1795], ["C", 0.5, 0.5, 0.1795], ["C", 0.6667, 0.8333, 0.1795], ["C", 0.5, 1.0, 0.1795], ["C", 0.6667, 0.3333, 0.1795], ["C", 0.8333, 0.6667, 0.1795], ["C", 0.8333, 0.1667, 0.1795], ["Si", 1.0, 0.5, 0.2211], ["Si", 0.1667, 0.8333, 0.2211], ["Si", 0.0, 0.0, 0.2211], ["Si", 0.1667, 0.3333, 0.2211], ["Si", 0.3333, 0.6667, 0.2211], ["Si", 0.3333, 0.1667, 0.2211], ["Si", 0.5, 0.5, 0.2211], ["Si", 0.6667, 0.8333, 0.2211], ["Si", 0.5, 1.0, 0.2211], ["Si", 0.6667, 0.3333, 0.2211], ["Si", 0.8333, 0.6667, 0.2211], ["Si", 0.8333, 0.1667, 0.2211], ["C", 0.1667, 0.6667, 0.235], ["C", 0.3333, 0.0, 0.235], ["C", 0.1667, 0.1667, 0.235], ["C", 0.3333, 0.5, 0.235], ["C", 0.5, 0.8333, 0.235], ["C", 0.5, 0.3333, 0.235], ["C", 0.6667, 0.6667, 0.235], ["C", 0.8333, 0.0, 0.235], ["C", 0.6667, 0.1667, 0.235], ["C", 0.8333, 0.5, 0.235], ["C", 0.0, 0.8333, 0.235], ["C", 0.0, 0.3333, 0.235], ["H", 0.1667, 0.6667, 0.2585], ["H", 0.3333, 0.0, 0.2585], ["H", 0.1667, 0.1667, 0.2585], ["H", 0.3333, 0.5, 0.2585], ["H", 0.5, 0.8333, 0.2585], ["H", 0.5, 0.3333, 0.2585], ["H", 0.6667, 0.6667, 0.2585], ["H", 0.8333, 0.0, 0.2585], ["H", 0.6667, 0.1667, 0.2585], ["H", 0.8333, 0.5, 0.2585], ["H", 0.0, 0.8333, 0.2585], ["H", 0.0, 0.3333, 0.2585], ["La", 0.8178, 0.4526, 0.8087], ["O", 0.1611, 0.7794, 0.8918], ["O", 0.4422, 0.7927, 0.9109], ["La", 0.5776, 0.3134, 0.8722], ["O", 0.9455, 0.3958, 0.7501], ["O", 0.2722, 0.3785, 0.8439], ["La", 0.4484, 0.147, 0.6749], ["O", 0.7014, 0.5881, 0.6947], ["La", 0.1481, 0.2, 0.6723], ["La", 0.5217, 0.616, 0.9284], ["O", 0.0003, 0.0041, 0.6388], ["O", 0.1639, 0.8397, 0.9616], ["O", 0.9571, 0.8425, 0.7362], ["O", 0.9091, 0.0087, 0.8179], ["La", 0.8363, 0.8575, 0.7765], ["O", 0.8207, 0.6325, 0.964], ["La", 0.9808, 0.6326, 0.7441], ["O", 0.1963, 0.0539, 0.7959], ["La", 0.701, 0.2203, 0.7464], ["La", 0.4425, 0.2396, 0.7995], ["La", 0.9162, 0.8282, 0.9358], ["O", 0.3296, 0.3169, 0.8908], ["O", 0.9805, 0.1864, 0.8717], ["O", 0.6056, 0.8479, 0.8417], ["La", 0.9422, 0.8229, 0.6775], ["O", 0.8144, 0.3654, 0.8605], ["O", 0.7109, 0.5471, 0.9007], ["O", 0.2672, 0.5928, 0.774], ["La", 0.7297, 0.7196, 0.8616], ["B", 0.1016, 0.8616, 0.8829], ["O", 0.4921, 0.9942, 0.6387], ["O", 0.6647, 0.8222, 0.6394], ["O", 0.8947, 0.0272, 0.6964], ["La", 0.5142, 0.566, 0.6642], ["O", 0.3692, 0.3949, 0.7797], ["O", 0.7236, 0.4612, 0.7601], ["O", 0.6944, 0.2294, 0.6951], ["O", 0.1126, 0.4452, 0.9089], ["La", 0.0765, 0.4475, 0.86], ["O", 0.8304, 0.1782, 0.6388], ["O", 0.8199, 0.6516, 0.6383], ["O", 0.6422, 0.3083, 0.9645], ["O", 0.4484, 0.9254, 0.7005], ["La", 0.4258, 0.6062, 0.8114], ["O", 0.3995, 0.3406, 0.692], ["La", 0.1804, 0.8362, 0.8094], ["La", 0.1085, 0.2351, 0.9265], ["O", 0.4655, 0.5612, 0.8719], ["O", 0.9453, 0.7032, 0.7955], ["B", 0.9274, 0.081, 0.7248], ["O", 0.5019, 0.4873, 0.9655], ["O", 0.1589, 0.8378, 0.6379], ["La", 0.4238, 0.7713, 0.7415], ["O", 0.0065, 0.0262, 0.9634], ["La", 0.1099, 0.3466, 0.7717], ["La", 0.6712, 0.9973, 0.9301], ["La", 0.8047, 0.4272, 0.933], ["O", 0.1942, 0.358, 0.6365], ["O", 0.379, 0.0814, 0.8459], ["O", 0.6367, 0.3285, 0.6373], ["O", 0.6807, 0.8257, 0.9633], ["O", 0.3677, 0.6626, 0.9659], ["O", 0.5881, 0.7245, 0.7707], ["O", 0.0734, 0.1709, 0.7316], ["O", 0.9952, 0.5052, 0.9642], ["O", 0.2685, 0.6898, 0.8365], ["La", 0.252, 0.7443, 0.6689], ["O", 0.9812, 0.3407, 0.8143], ["O", 0.1769, 0.3581, 0.9657], ["O", 0.2256, 0.831, 0.7591], ["O", 0.8204, 0.0526, 0.7453], ["O", 0.3257, 0.1805, 0.6369], ["O", 0.6586, 0.1997, 0.8], ["La", 0.4227, 0.8793, 0.8667], ["O", 0.0285, 0.6568, 0.6943], ["O", 0.1931, 0.0113, 0.6904], ["O", 0.6202, 0.4638, 0.8313], ["La", 0.2124, 0.0332, 0.7404], ["O", 0.3176, 0.1767, 0.9643], ["La", 0.3563, 0.0493, 0.9333], ["La", 0.6825, 0.0088, 0.672], ["La", 0.8308, 0.4502, 0.6689], ["O", 0.7531, 0.842, 0.904], ["O", 0.4623, 0.2027, 0.7481], ["La", 0.2054, 0.6585, 0.9357], ["O", 0.4357, 0.634, 0.7043], ["O", 0.4947, 0.9878, 0.9637], ["O", 0.3565, 0.6593, 0.6369], ["O", 0.0204, 0.5152, 0.6381], ["O", 0.0179, 0.8336, 0.8579], ["O", 0.1254, 0.981, 0.9002], ["B", 0.3565, 0.4204, 0.8695], ["La", 0.5314, 0.4693, 0.7358], ["O", 0.8373, 0.1757, 0.9618], ["La", 0.7848, 0.1149, 0.8351], ["La", 0.1194, 0.1049, 0.8485], ["O", 0.5654, 0.1159, 0.9013]]}, "definitions": "The barrier for holes is the channel's valence edge less the insulator's, and that for electrons is the insulator's conduction edge less the channel's. By our own rule, the glass's valence edge passes over one filled level for every 20 anions, which in oxides usually puts it 0.2 to 0.7 eV under the highest, and with nitrogen can put it further. Its conduction edge passes over up to as many empty levels that are spread over fewer than ten atoms.", "run_times": ["r²SCAN and HSE06 on the channel's crystal (8 atoms): 8 s on 16 vCPUs (Intel Xeon).", "melt, quench and vibrations of the glass with PET-MAD, 6 runs (95 atoms): 831 to 1,087 s each on 4 vCPUs (Intel Xeon).", "r²SCAN relaxation of the glass in the DFT code, 6 runs (95 atoms): 222 to 723 s each on 16 vCPUs (AMD EPYC, Intel Xeon).", "levels of the glass in the DFT code, once with HSE06 and twice with dielectric-dependent PBE0, 6 runs (95 atoms): 248 to 465 s each on 16 vCPUs (AMD EPYC, Intel Xeon).", "melt and quench of the insulator on the channel with PET-MAD, 10 runs (265 atoms): 661 to 1,775 s each on 16 vCPUs (AMD EPYC, Intel Xeon).", "r²SCAN relaxation of the stack in the DFT code, 10 runs (361 atoms): 255 to 713 s each on 16 vCPUs (AMD EPYC, Intel Xeon)."]}